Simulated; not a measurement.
{"formula": "Pt(IO3)4", "space_group": "P-1", "property": "spin–orbit splittings at the band edges", "method": {"name": "r²SCAN with spin–orbit coupling", "program": "dft", "known_error": "In our tests on 11 semiconductors with no atom heavier than tellurium, r²SCAN's split-off energies were typically 5% under the measured ones (in Carrier and Wei, arXiv:cond-mat/0403409), while its gaps are usually too narrow, and its spin splittings have had only one test against measurement (Sakano et al., arXiv:1205.3005)."}, "notes": ["The bands, and so the gap, were made self-consistent with spin–orbit coupling, with no atom moved.", "The crystal has an inversion, which with time reversal keeps every level twofold, so no band's spins are split.", "Coordinates of k are in the reciprocal axes of the conventional cell.", "The remaining notes are on the crystal's structure and ground state.", "In our tests on compounds of Rh, Ir, Pd, Pt or Au with oxygen or a halogen, the gap in r²SCAN+rVV10 was typically 30 to 50% narrower than HSE06's, which may itself be too wide."], "values": {"r²SCAN_gap_without_the_coupling_eV": 2.22, "r²SCAN_gap_with_the_coupling_eV": 2.18, "valence_top_at": "zone-boundary point k = (0.5, 0, 0.5)", "conduction_bottom_at": "zone-boundary point k = (0, 0, 0.5)", "valence_spin_splitting_meV": 0, "valence_spin_splitting_coefficient_α_eV_Å": 0, "conduction_spin_splitting_meV": 0, "conduction_spin_splitting_coefficient_α_eV_Å": 0}, "structure": {"cell": {"a": 4.718, "b": 6.434, "c": 8.215, "alpha": 86.18, "beta": 87.72, "gamma": 89.06}, "sites": [["Pt", "1a", 0, 0, 0], ["I", "2i", 0.0126, 0.2968, 0.6557], ["I", "2i", 0.4934, 0.2213, 0.2474], ["O", "2i", 0.1797, 0.2322, 0.8576], ["O", "2i", 0.1851, 0.55, 0.6189], ["O", "2i", 0.1773, 0.0502, 0.2102], ["O", "2i", 0.2681, 0.1487, 0.5388], ["O", "2i", 0.318, 0.8026, 0.9541], ["O", "2i", 0.324, 0.4588, 0.1863]], "relaxed_in": "r²SCAN+rVV10", "starting_structure": "a guess, made by putting other elements into another crystal's structure, and relaxing or resizing it with learned potentials"}, "ground_state": {"method": "r²SCAN+rVV10", "program": "dft", "energy_above_hull_meV_per_atom": 13, "magnetic_order": "none"}, "notes_on_the_results": {"notes": ["Without the coupling, neither edge is a threefold level that lies clear of the other bands, so no split-off energy is given."]}, "run_times": {"this_property": ["r²SCAN single point (17 atoms, 40 k-points): 12 s on 4 vCPUs (Intel Xeon).", "r²SCAN single point (17 atoms, 160 k-points): 19 s on 16 vCPUs (Intel Xeon).", "r²SCAN single point with band energies, 2 runs (17 atoms, 40 k-points): 13 s (bands at 67 k-points) and 15 s (bands at 155 k-points) on 16 vCPUs (Intel Xeon).", "r²SCAN single point with band energies (17 atoms, 40 k-points, bands at 15 k-points): 15 s on 4 vCPUs (Intel Xeon).", "r²SCAN+SOC single point with band energies (17 atoms, 40 k-points, with a search for the band edges over many further k-points): 25 s on 16 vCPUs (Intel Xeon).", "Together these used 21 vCPU-minutes."]}}